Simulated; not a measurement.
{"step": "CCN* → CN* + C*", "face": "δ-Ni₂Si(100)", "about": "Part of a survey of atoms and small clusters of C, B, Si and P, some with N or O, which a precursor or co-reactant might leave in the thermal atomic layer deposition of Ni2Si on itself. The slab was cut from the crystal at rev-vdW-DF2's lattice (a = 5.016, b = 3.715, c = 7.040 Å), and is 6.9 Å thick, with its lowest 44% of atoms held and Ni outermost. In rev-vdW-DF2 it had the lowest surface energy, by only 1 to 3%, of 57 endings of 9 low-index faces that aren't polar, each in its smallest cell, at chemical potentials midway between those of the film's equilibria with its two neighbouring solids. In rev-vdW-DF2's tests of this slab with Cl, CO and an adatom, a finer k-mesh than the energies' moved an energy of adsorption by up to 0.007 eV (0.5%), a wider cell (where the site was the same) by 0.009 eV (0.7%), and more held layers by 0.07 eV (5.0%), where the percentages are of those energies' mean size. The film is taken to be this form of the crystal, though it may grow in another, or be amorphous.", "method": "Plane-wave PAW DFT in our DFT code. rev-vdW-DF2 made the structures and vibrations, from starts that learned potentials proposed, and r²SCAN+rVV10, optB88-vdW and RPBE are single points on those structures. optB88-vdW is close kin to rev-vdW-DF2, so their agreement shows little, and RPBE has no dispersion, so it binds large fragments too weakly. A star marks what is adsorbed. Each fragment is alone in its cell on a clean face, where a film that grows is crowded and rough. Energies are electronic, with no zero-point energy unless they say so. The slab is Ni48Si24, with its lowest 32 atoms held, in a cell of 1.05 nm² by 22.5 Å, with a dipole correction. Its k-mesh is 2×2 shifted for structures and 3×3 for energies, which are extrapolated from a Gaussian smearing of 0.2 eV. Each energy had a search for lower electronic states. rev-vdW-DF2's also tested for a magnet, and the other methods have spin only where it found one. Wavenumbers are with the slab held still, so by the reduced mass the stretch of a bond to one of its atoms is too low, by up to about half where that atom is much the lighter. Reactants and products are each at their lowest found, and apart, from runs that aren't among those timed here. Atoms count as bonded within 1.22 times the sum of their covalent radii plus 0.1 Å, and hollows of different stacking aren't told apart.", "search": "The learned potential PET-MAD began 18 scans and 40 guesses with the bonds half made, and refined the lowest, which it also tried at 24 other places. Another learned potential climbed from 32 copies of the lowest tops. DFT tried 4 of the lowest paths, and a lower one may exist. Moves between sites and conformers are taken to be faster than the step. One calculator jumped between all these structures, which is the likely cause of any warning on its trajectory's energy.", "known_errors": ["Against 15 barriers of small molecules on Ru, Rh, Ir and NiAl, derived from measurements (three are those of functionals that match molecular beams, one of them RPBE), the mean absolute error was 0.41 eV (46% of the mean size) in rev-vdW-DF2, 0.50 (55%) in r²SCAN+rVV10, 0.35 (39%) in optB88-vdW and 0.16 (18%) in RPBE. On average rev-vdW-DF2 put the 7 from the gas 0.56 eV (77%) too low, the 5 splittings on the surface 0.29 eV (31%) too low and the 3 recombinations 0.28 eV (22%) too high. In rev-vdW-DF2, 29 differences between them of over 0.2 eV (0.87 on average) were 58% off, and 86% had the right sign. So rev-vdW-DF2 missed our pass mark (0.2 eV and 25%, with differences under 50% off and 85% right in sign). RPBE met it. Trends between faces are barely tested. No measured case had a halogen, a precursor or a large ligand, or was on Mo or a silicide.", "No measured case had B, Si, P, a bare cluster or a C–C scission, and the error in an energy of formation grows with each atom.", "A random 162 steps were searched again on PET-MAD alone, about three times as hard and from another seed. In rev-vdW-DF2 its top was over 0.1 eV lower (about 14% of a typical barrier) in 24, and that much higher in 11. Only 10 of the lower ones were converged saddles that lead to the products, and those were at most 0.5 eV lower.", "As a test of the program alone, VASP made r²SCAN+rVV10 single points on the same structures for 1099 steps of smaller fragments without spin. Its barriers differed from our DFT code's by a mean 0.004 eV (0.6% of their mean size), and by at most 0.03."], "outcome": "The top is a saddle that was converged on DFT's forces, with a negative curvature along its mode. DFT relaxations from its two sides gave the structures before and after it. Those could stop at 0.05 eV/Å, so either may be a shelf and no true minimum.", "top_above_the_reactants_eV": {"rev-vdW-DF2": 1.04, "r²SCAN+rVV10": 1.05, "optB88-vdW": 1.1, "RPBE": 1.14, "range": "0.10 eV, 9% of their mean size (0.06 eV without RPBE)"}, "reaction_energy_eV": {"rev-vdW-DF2": -0.22, "r²SCAN+rVV10": -0.39, "optB88-vdW": -0.15, "RPBE": -0.09, "range": "0.30 eV, 141% of their mean size (0.24 eV without RPBE)", "signs": "agree"}, "rates": {"about": "By transition-state theory, at kT/h over the highest in free energy of the top and the two sides, with no tunnelling, diffusion or count of equivalent paths. Where two fragments meet, a constant is per site, and is to be multiplied by both coverages. The adsorbate's atoms vibrate harmonically on a rigid slab, with imaginary modes and those under 50 cm⁻¹ raised to that, which understates the entropy of what is loosely bound.", "°C": [200, 300, 400], "forward": {"rev-vdW-DF2_zero_point_change_to_the_top_eV": -0.07, "rev-vdW-DF2_prefactor_over_the_top_at_300_°C_per_s": "8.7e+12", "log10_rate_constant_per_s": {"rev-vdW-DF2": [2.5, 4.3, 5.7], "r²SCAN+rVV10": [2.4, 4.3, 5.6], "optB88-vdW": [1.8, 3.8, 5.2], "RPBE": [1.4, 3.5, 4.9], "range": [1.1, 0.8, 0.8], "range_without_RPBE": [0.7, 0.5, 0.5]}}, "backward": {"rev-vdW-DF2_zero_point_change_to_the_top_eV": -0.03, "rev-vdW-DF2_prefactor_over_the_top_at_300_°C_per_s": "7.7e+12", "log10_rate_constant_per_s": {"rev-vdW-DF2": [-0.3, 2.1, 3.7], "r²SCAN+rVV10": [-2.1, 0.5, 2.4], "optB88-vdW": [-0.1, 2.2, 3.8], "RPBE": [0.1, 2.3, 3.9], "range": [2.2, 1.8, 1.5], "range_without_RPBE": [2.0, 1.7, 1.4]}}}, "in_rev-vdW-DF2": {"apart": {"CCN*": "C to 2 Ni and 1 Si; C to 1 Ni; N to 1 Ni", "C*": "C to 3 Ni and 1 Si", "CN*": "C to 1 Ni; N to 1 Ni"}, "along_the_path": {"before": {"eV_against_the_top_on_the_structures_mesh": -0.77, "parting_C1–C2_Å": 1.39, "bonded": "C to 2 Ni and 1 Si; C to 2 Ni; N to 1 Ni"}, "top": {"eV_against_the_top_on_the_structures_mesh": 0.0, "parting_C1–C2_Å": 1.88, "bonded": "C to 3 Ni and 1 Si; C to 2 Ni; N to 1 Ni"}, "after": {"eV_against_the_top_on_the_structures_mesh": -0.53, "parting_C1–C2_Å": 2.79, "bonded": "C to 3 Ni and 1 Si; C to 2 Ni; N to 1 Ni"}}, "at_the_top": {"bonds_to_the_slab_Å": {"C1–Ni(s)": [1.85, 1.88, 2.02], "C1–Si(s)": [1.93], "C2–Ni(s)": [1.88, 2.18], "N3–Ni(s)": [2.19]}, "own_bonds_Å": {"C1–C2": 1.88, "C2–N3": 1.2}, "bader_charge_e": -1.47, "bader_charges_e": {"C1": -0.98, "C2": 0.65, "N3": -1.13}, "work_function_eV": {"clean": 4.95, "with_it": 5.45}, "d_band_centre_of_the_bonded_atoms_when_clean_eV": -1.55, "largest_move_of_a_slab_atom_Å": 0.64, "wavenumbers_cm-1": "397i 150 175 260 363 401 440 613 1872", "structure_Å": "C1 0.00 0.00 0.28; C2 1.57 -0.15 1.30; N3 2.31 0.67 1.76; Ni(s) -0.88 -0.95 -1.26; Si(s) 0.79 0.90 -1.23; Ni(s) 1.10 -1.52 0.11; Ni(s) -1.53 1.01 0.05; Ni(s) 2.93 0.40 -0.33"}}, "run_times": ["a search for a fragment's poses with the learned potential PET-MAD (75 atoms): 391 s on 16 vCPUs (AMD EPYC).", "a search for a step's saddles with the learned potential PET-MAD (75 atoms): 1,220 s on 16 vCPUs (Intel Xeon).", "rev-vdW-DF2 search for a saddle and its ends in our DFT code, with the learned potential PET-MAD choosing the steps, 2 runs (75 atoms): 558 to 3,141 s each on 16 vCPUs (Intel Xeon).", "rev-vdW-DF2 relaxation of a slab in our DFT code (72 atoms): 23 s on 16 vCPUs (AMD EPYC).", "rev-vdW-DF2 single point on a slab in our DFT code, with a search for lower electronic states, 3 runs (72 to 75 atoms): 21 to 1,669 s each on 16 vCPUs (AMD EPYC, Intel Xeon).", "r²SCAN+rVV10 single point on a slab in our DFT code, with a search for lower electronic states, 2 runs (72 to 75 atoms): 89 to 117 s each on 16 vCPUs (AMD EPYC, Intel Xeon).", "optB88-vdW single point on a slab in our DFT code, with a search for lower electronic states, 2 runs (72 to 75 atoms): 32 to 55 s each on 16 vCPUs (AMD EPYC).", "RPBE single point on a slab in our DFT code, with a search for lower electronic states, 2 runs (72 to 75 atoms): 26 to 49 s each on 16 vCPUs (AMD EPYC, Intel Xeon).", "searches for saddles and their ends with a learned potential, and not DFT (75 atoms): 22 s on one shared H100.", "rev-vdW-DF2 force constants of an adsorbate by finite differences in our DFT code (75 atoms): 206 s on 16 vCPUs (AMD EPYC)."]}